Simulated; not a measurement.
{"formula": "YAmN2", "space_group": "R-3m", "property": "Bader charges", "method": {"name": "r²SCAN, with Bader's analysis of the density", "program": "our DFT code", "known_error": "In our tests on over 100 crystals, our DFT code's and VASP's mean charges of an element differed by 0.01 e in the median, and by about 0.3 e at most, in perchlorates, where our DFT code's match a calculation with all the electrons."}, "notes": ["A Bader charge is not an oxidation state: in a salt it's usually smaller, and in an alloy it also counts how the atoms share the space.", "Our own script averages the atoms' charges, and gives any maximum of the density on a bond between two like atoms of a non-metal or metalloid to those atoms.", "Electrons between the atoms, as in an electride, count as an atom's unless the density has a maximum there.", "The values leave out spin–orbit coupling.", "The remaining notes are on the crystal's structure and ground state.", "Nearly all the compounds of Am from which the hull is built are copies of like elements' compounds, so a missing competing phase is likelier than usual.", "A partly filled 5f shell has several states in r²SCAN, and a calculation can end in one that is up to 0.1 eV per atom above the lowest, with another gap and another ranking of the magnetic orders. In our tests, r²SCAN's volumes for metals with moments on americium ran from 4 to 15% too large. In our tests against measurement, r²SCAN bound trivalent americium too weakly, by about 0.8 eV for each Am atom, and tetravalent by 0.4. So it can make americium divalent where it really isn't.", "The ground state's moments on americium are the spins alone, without the orbital moments that spin–orbit coupling brings. In trivalent americium, the usual kind, the orbital moment cancels the spin, so americium may really have no moment.", "DFT can miss strong correlation in the 5f bands of americium, so the real states at the Fermi level may be quite different.", "r²SCAN can give a metal moments that are too large, or that the real one lacks, and can choose the wrong order."], "structure": {"cell": {"a": 3.495, "c": 17.14}, "sites": [["Y", "3a", 0, 0, 0], ["Am", "3b", 0, 0, 0.5], ["N", "6c", 0, 0, 0.2508]], "relaxed_in": "r²SCAN", "starting_structure": "a guess, made by putting other elements into another crystal's structure, with its cell estimated from like compounds, by learned potentials and a fit to DFT's volumes"}, "values": {"mean_charges_e": {"Y": 1.94, "Am": 1.65, "N": -1.79}, "mean_basin_volumes_Å3": {"Y": 13.2, "Am": 17.7, "N": 14.7}}, "ground_state": {"method": "r²SCAN", "program": "our DFT code", "energy_above_hull_meV_per_atom": 29, "magnetic_order": "ferromagnetic"}, "notes_on_the_results": {"notes": ["The remaining notes are on the crystal's structure and ground state.", "Spin–orbit coupling takes the ground state's density of states at the Fermi level from 0.49 to 0.63 per eV per atom."]}, "run_times": {"this_property": ["Our DFT code, r²SCAN single point with Bader charges (4 atoms, 4,096 k-points, spin-polarised): 30 s on 16 vCPUs (Intel Xeon)."]}}